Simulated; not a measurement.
{"formula": "InP", "space_group": "F-43m", "property": "point defect", "of": {"defect": "Na on In's site"}, "method": {"name": "r²SCAN+rVV10 supercell at one k-point, searched from several starting structures in PBEsol, corrected for its size, and set against HSE06's band edges, with the energies of the states that are stable or nearly so from a larger supercell of 128 atoms", "program": "VASP 6.6.1, with our DFT code for the band edges and the permittivity, and pydefect 0.10.1 for the correction", "known_error": "This sort of defect wasn't checked systematically, but donors' levels deeper than 0.1 eV were 0.4 eV from measured ones on average, and anion vacancies' 0.6 eV, and localised holes were up to 0.8 eV too deep; formation energies were 0.5 eV off for Schottky and Frenkel pairs, nearly all in halides, and a like calculation of neutral oxygen vacancies was 0.8 eV off; those tests had no larger supercell."}, "notes": ["Charges from 0 to −2 were calculated, in a supercell of 54 atoms whose images lie 12.5 Å apart. There, at one mean-value k-point, away from Γ, VASP relaxed ten defect structures with PBEsol, and then, with r²SCAN+rVV10, the best at each charge that the defect held. A relaxation stops, often at its first step in the second functional, once it is predicted to gain under 4 meV more in the first or 8 meV in the second, and that gain is counted. One that runs out of steps may have up to 50 meV left. The size correction (after Kumagai and Oba) uses a static permittivity of 12.5."], "caution": "Some of these results are doubtful; see the notes after them.", "values": {"host_band_gap_eV": 1.42, "stable_charges": [0, -1, -2], "further_charges_may_be_stable": true, "transition_levels": [{"charges": "0/-1", "above_valence_band_eV": null, "below_conduction_band_eV": null}, {"charges": "-1/-2", "above_valence_band_eV": 0.74, "below_conduction_band_eV": 0.68, "kind": "hole localised at the defect"}], "formation_energy_with_fermi_level_at_valence_band_top_eV": {"0": null, "-1": 3.14, "-2": 3.88}, "formation_energy_with_fermi_level_in_mid_gap_eV": 2.43, "growth_for_these_energies": {"favours_the_defect": "most", "chemical_potentials_from_elements_at_0_K_eV": {"Na": -0.74, "In": -0.44}, "in_equilibrium_with": ["solid NaP from the Materials Project"]}, "unpaired_electrons": {"-1": 1, "-2": 0}}, "structure": {"cell": {"a": 5.886}, "sites": [["In", "4a", 0, 0, 0], ["P", "4c", 0.25, 0.25, 0.25]], "relaxed_in": "r²SCAN+rVV10", "starting_structure": "a measured one from the Crystallography Open Database"}, "ground_state": {"method": "r²SCAN+rVV10", "program": "our DFT code", "energy_above_hull_meV_per_atom": 0, "magnetic_order": "none"}, "notes_on_the_results": {"notes": ["Aligned by the mean electrostatic potential, HSE06's valence-band top lies 0.23 eV below r²SCAN+rVV10's, and its conduction-band bottom 0.12 eV above r²SCAN+rVV10's, whose gap is 1.06 eV with the supercell's settings. Unless it is said below, a deep level stays put while those edges move, so its depth changes by that edge's shift.", "With r²SCAN+rVV10, VASP also relaxed the states that are stable or nearly so in a larger supercell, of 128 atoms whose images lie 16.6 Å apart, and corrected them likewise. That changed their energies by +0.06 eV at −1, +0.11 eV at −1 with the hole trapped and −0.05 eV at −2. The results include those changes, while the structures, the relaxation that follows a capture and any other state's energy are the first cell's. Counting from the valence-band top, the first cell alone gave (0/−1) not settled; (−1/−2) at 0.90 eV. A still larger cell might move (−1/−2) and the formation energy by up to as much again, either way.", "The level (0/−1) isn't given: a further hole may well be held like the one before it, but this method can't show how deeply. At the level (−1/−2) the hole is localised on a single P (one with 3 In and 1 Na neighbours). Its energy is taken from the orbital that it empties, in the distorted cell with that orbital filled, since r²SCAN would spread it out, and moves with the valence-band top from r²SCAN to HSE06. It isn't known whether the defect can turn positive.", "At a charge of −2, it has 4 P at 2.58 Å, where In had 4 P at 2.55 Å. At a charge of −1 the defect has the localised hole. 45% of its orbital is on one P, with 17% in all on two more P, up to 4.6 Å away. The first P's 3 bonds to In, of 2.48 Å, lengthen by 0.04 Å, and its bond to Na, of 2.58 Å, lengthens by 0.08 Å. The P moves 0.30 Å relative to those neighbours.", "The following capture's numbers are only for information, and aren't settled, since the carrier is loosely trapped, and in GaN such a one's emission came out 0.8 eV too low. At a charge of −1 the defect can capture an electron from the conduction-band bottom, which frees 0.68 eV. The atoms then move, by 4.1 amu^½ Å in mass-weighted distance, and give 0.29 eV to phonons, so the emission peaks at 0.38 eV. Of that relaxation, 0.09 eV is the correction for the cell's size, mostly for the ions' polarisation beyond it. The motion and its forces are only those within the cell. By the forces that set off that motion, the phonons' mean energy is 20 meV, and so the Huang–Rhys factor is 15. That makes the band 0.18 eV wide at half its height in the cold, and 0.30 eV at 300 K. The two states' parabolas cross 0.12 eV up, which is the classical barrier to capture without light. Any error in HSE06's gap passes into these energies.", "These further numbers aren't settled. A state at a charge of 0 isn't counted, since this method can't put a further, loosely held hole on the same footing as the trapped first one. If it is counted, then by r²SCAN+rVV10's own states, at 0, −1 and −2, without the trapped one, (0/−1) lies 0.24 eV above the valence-band top. A carrier in a wide orbital is counted from its band edge there, and moves with it from r²SCAN to HSE06. The energy of so spread a hole depends on the cell. At its one k-point, the perfect crystal's highest filled level lies 0.09 eV below the valence-band top.", "These numbers aren't settled, and are only for information. With the Fermi level at the valence-band top, the formation energy came out at 3.09 eV or less at a charge of 0. A bound isn't a run's energy, but that of the next charge with a weakly bound carrier added.", "In GaN, two holes that spread as far over their neighbours as this one still came out about 0.2 eV too deep in the larger supercell. Only the nearest neighbours are listed, so longer bonds may be left out.", "The functionals r²SCAN+rVV10, HSE06 and DD-RSH-CAM agree that this defect can turn negative (an acceptor level), and that it is stable at a charge of 0, −1 and −2. A level counts here however deep it is, and needn't dope the crystal. Further charges may be stable in each. The one level that can be compared is (−1/−2): r²SCAN+rVV10, HSE06 and DD-RSH-CAM put it 52%, 42% and 48% of the way up their gaps, and differ by 10% of the gap. Levels that aren't settled in r²SCAN+rVV10, HSE06 or DD-RSH-CAM are left out of this comparison, and the functionals may differ more on those. These results aren't independent: each hybrid starts from r²SCAN+rVV10's structures and spins and tries no other charge, and r²SCAN+rVV10 takes HSE06's band edges.", "Across a series of dopants on In's site in this crystal, r²SCAN+rVV10, HSE06 and DD-RSH-CAM mostly agree on the trend of the levels that all three give as values. Among 12 dopants, 31 pairs of those levels have the same charges and lie at least 5% of the gap apart in some functional, and all three put 28 of these pairs in the same order. That leaves out any level that one of them doesn't settle, on which they may agree less. On whether a dopant can turn positive, negative, both or neither anywhere in the gap, they agree for 19 of the 21 whose stable charges all three give.", "The remaining notes are on the crystal's structure and ground state.", "At its size, the gap in r²SCAN+rVV10 is typically 20 to 40% too narrow, by our tests, and can be under half the real one."]}, "run_times": {"this_property": ["Our DFT code, r²SCAN single point, 2 runs (2 atoms): 2 s (6×6×6 k-mesh) and 3 s (9×9×9 k-mesh) on 4 vCPUs (Intel Xeon).", "Our DFT code, r²SCAN single point with band energies, 3 runs (2 atoms): from 4 s (7×7×7 k-mesh, bands at 4 k-points) to 7 s (6×6×6 k-mesh, bands at 45 k-points) on 4 vCPUs, summing to 17 s.", "Our DFT code, HSE06 single point with band energies (2 atoms, 7×7×7 k-mesh, bands at 2 k-points): 11 s on 16 vCPUs (AMD EPYC).", "Our DFT code, r²SCAN DFPT Γ-point phonons, permittivity and Born charges with their ground state (2 atoms, 432 k-points, 2,000-point k-mesh for the density and further k-points of its own for the field's response): 14 s on 4 vCPUs (AMD EPYC).", "pydefect, finite-size charge corrections, 15 runs: 2 to 4 s each on 4 vCPUs (AMD EPYC), summing to 44 s.", "Its runs, timed or not, include those on the perfect crystal, and any on an element, but not those behind its hull of competing phases."]}}